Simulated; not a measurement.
{"formula": "TaNb6Pd", "space_group": "Pm-3", "property": "orbital make-up of the electronic states", "method": {"name": "r²SCAN, with Löwdin's projections of the states", "program": "our DFT code", "known_error": "In our tests on 61 crystals, our DFT code and VASP agreed within 0.05 eV on a centre and 1 point on a share nine times in ten, but another choice of orbitals often changes a share by 10 to 60% of itself, and typically moves a centre by 0.1 eV, or by 0.3 for an early metal's d and 0.7 for a metal's p."}, "notes": ["Our DFT code projects the states on free atoms' orbitals, made orthogonal by Löwdin's method, and our own script averages over energy, so counts and shares are approximate.", "A shell's centre is the mean energy of the middle 80% of its filled states, over all its element's atoms, and its marks are the means around their 10% and 90% points. Its count includes its share of the bonds, so a formally empty shell has one too.", "Energies are from the Fermi level, and states are counted down to −12 eV, or −17 for Ta 5d and Nb 4d. A shell may have gaps between its marks, so its centre is a mean and needn't be a level. Weight in a distant band can pull a mark far out, and the centre too.", "Densities of states are of both spins, and are converged to about 5%, except beside narrow peaks and in dips. Those at the Fermi level are averaged over about 0.1 eV, so beside a steep edge they take in its tail.", "The rest of the states lies in shells that aren't named, such as most elements' outer s, or in no orbital, as between the atoms. Most metals' empty p shells aren't projected on, so their neighbours' counts and shares take in part of that weight.", "These states are calculated without spin–orbit coupling, which would split Ta 5d."], "values": {"filled_shells": {"Ta 5d": {"electrons_per_atom": 3.9, "centre_eV": -1.83, "lower_mark_eV": -3.4, "upper_mark_eV": -0.3}, "Nb 4d": {"electrons_per_atom": 4.2, "centre_eV": -1.9, "lower_mark_eV": -4.0, "upper_mark_eV": -0.4}, "Pd 4d": {"electrons_per_atom": 9.0, "centre_eV": -3.86, "lower_mark_eV": -4.4, "upper_mark_eV": -2.2}}, "states_at_the_fermi_level_per_eV_per_atom": 1.5, "mean_states_per_eV_per_atom_in_ranges_from_the_fermi_level": {"−1.5 to 0 eV": 1.16, "−0.3 to 0 eV": 1.14, "0 to 0.3 eV": 1.26, "0 to 1.5 eV": 0.76}, "shares_at_the_fermi_level_percent": {"Nb 4d": 73, "Ta 5d": 11, "Pd 4d": 5, "the rest": 11}, "states_at_the_fermi_level_per_eV_per_atom_of_its_element": {"Ta 5d": 1.27, "Nb 4d": 1.47, "Pd 4d": 0.58}}, "structure": {"cell": {"a": 5.229}, "sites": [["Ta", "1a", 0, 0, 0], ["Nb", "6f", 0.2498, 0, 0.5], ["Pd", "1b", 0.5, 0.5, 0.5]], "relaxed_in": "r²SCAN", "starting_structure": "a calculated one from the Alexandria database"}, "ground_state": {"method": "r²SCAN", "program": "our DFT code", "energy_above_hull_meV_per_atom": 48, "magnetic_order": "none"}, "notes_on_the_results": {"notes": ["Within 1.5 eV of the Fermi level the density of states, per eV and atom and averaged over about 0.1 eV, is highest (1.55) at +0.05 eV. It stays above half of that from −2.98 to +0.28 eV, which reaches beyond those 1.5 eV. Within 1.5 eV of the Fermi level it is lowest (0.46) at +1.45 eV."]}, "run_times": {"this_property": ["Our DFT code, r²SCAN single point with density of states (8 atoms, 7×7×7 k-mesh, 13×13×13 k-mesh for the density of states): 41 s on 4 vCPUs (Intel Xeon)."]}}